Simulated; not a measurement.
{"formula": "Ca3Bi2", "space_group": "R-3c", "property": "band gap", "method": {"name": "HSE06, without phonons or spin–orbit coupling, but for the values that name the coupling", "program": "dft", "known_error": "In our tests on 56 compounds of Tl, Pb or Bi, HSE06 without spin–orbit coupling missed the measured gap by 0.5 eV on average, and was usually too wide."}, "notes": ["The change that spin–orbit coupling makes to the gap is from HSE06 made self-consistent with it.", "In our tests on 16 gaps under 4 eV, HSE06 with the coupling was 0.2 eV narrower than measured on average, and it can be 1 eV narrower in an ionic crystal."], "caution": "The crystal's structure or ground state is in some doubt; see the notes after the results.", "values": {"band_gap_eV": 1.24, "gap_type": "direct", "valence_top_at": "Γ", "conduction_bottom_at": "Γ", "least_direct_gap_eV": 1.24, "band_gap_with_spin_orbit_eV": 0.91, "least_direct_gap_with_spin_orbit_eV": 0.91}, "structure": {"cell": {"a": 8.162, "c": 20.011}, "sites": [["Ca", "18e", 0.2815, 0, 0.25], ["Bi", "12c", 0, 0, 0.1361]], "relaxed_in": "r²SCAN+rVV10", "starting_structure": "a calculated one from the Alexandria database"}, "ground_state": {"method": "r²SCAN+rVV10", "program": "dft", "energy_above_hull_meV_per_atom": 103, "band_gap_eV": 1.23, "band_gap_with_spin_orbit_eV": 0.94, "magnetic_order": "none"}, "notes_on_the_results": {"notes": ["The remaining notes are on the crystal's structure and ground state.", "The crystal lies 103 meV per atom above another structure of this formula, one from our own calculations in space group Pnma."]}, "run_times": {"this_property": ["HSE06 single point with band energies (10 atoms, 50 k-points, bands at 5 k-points): 32 s on 16 vCPUs (Intel Xeon).", "HSE06 single point (10 atoms, 2×2×2 k-mesh): 10 s on 16 vCPUs (Intel Xeon).", "HSE06+SOC single point (10 atoms, 2×2×2 k-mesh): 18 s on 16 vCPUs (Intel Xeon).", "Together these used 16 vCPU-minutes."]}}